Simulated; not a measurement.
{"formula": "Hf2Ga5", "space_group": "P4/mbm", "property": "relaxed structure and formation energy", "method": {"name": "r²SCAN", "program": "dft", "known_error": "On alloys and other crystals with few anions or none in our tests, it missed measured formation enthalpies by 0.05 eV per atom and volumes by 1.5% on average. Its competing phases and elements may have used any of our builds. Put on one zero, their energies agreed within 0.13 meV per atom in nine of ten, but about one magnetic run in fifty ended in another state."}, "notes": ["A learned potential took the relaxation's first steps, and DFT finished it. No distortion of lower symmetry was looked for, except any that an order of spins or orbitals brings, so the crystal may be unstable against one.", "The values with spin–orbit coupling rest on a further run, with no atom moved. All the others leave it out.", "The hull is built from a list of measured and predicted phases of these elements, in the same method. Most of those were relaxed by a learned potential and then loosely by DFT, which in a few left the potential's cell as it was.", "In our tests the cohesive energies of 22 transition metals missed by 0.4 eV per atom on average, and a compound carries its elements' errors in proportion.", "The states at the Fermi level are averaged over about 0.1 eV.", "A label such as Ga1 counts that element's sites, in the structure's order.", "The formation energy is relative to hcp Hf and α-Ga.", "Our list of phases has no other structure of this formula, so none was compared."], "structure": {"cell": {"a": 9.328, "c": 2.946}, "sites": [["Hf", "4g", 0.1823, 0.6823, 0], ["Ga", "2c", 0, 0.5, 0.5], ["Ga", "8j", 0.0574, 0.2046, 0.5]], "relaxed_in": "r²SCAN", "before_relaxation": {"source": "a guess, made by putting other elements into another crystal's structure, and relaxing or resizing it with learned potentials", "space_group": "P4/mbm", "cell": {"a": 9.409, "c": 2.91}, "sites": [["Hf", "4g", 0.1822, 0.6822, 0], ["Ga", "2c", 0, 0.5, 0.5], ["Ga", "8j", 0.0579, 0.2065, 0.5]]}}, "values": {"formation_energy_eV_per_atom": -0.338, "energy_above_hull_meV_per_atom": 113, "cohesive_energy_eV_per_atom": 4.18, "band_gap_eV": 0.0, "states_at_fermi_level_per_eV_per_atom": 0.61, "unenhanced_sommerfeld_coefficient_mJ_per_K2_per_mol_of_atoms": 1.43, "density_g_per_cm3": 9.14, "volume_Å3_per_atom": 18.31, "magnetic_order": "none", "list_of_orders": [{"order": "parallel spins", "energy_meV_per_magnetic_atom": -1.4}, {"order": "no moments", "energy_meV_per_magnetic_atom": 0}], "formation_energy_with_spin_orbit_eV_per_atom": -0.338, "band_gap_with_spin_orbit_eV": 0.0, "states_at_fermi_level_with_spin_orbit_per_eV_per_atom": 0.6, "dimensions_of_bonding": 3, "is_polar": false, "nearest_neighbours_Å": {"Ga–Ga": 2.8, "Hf–Ga": 2.82}, "neighbours": {"Hf": "10 Ga (2 at 2.82, 4 at 2.85 and 4 at 2.88 Å) and 2 Hf at 2.95 Å", "Ga1": "6 Ga (4 at 2.81 and 2 at 2.95 Å) and 4 Hf at 2.82 Å", "Ga2": "6 Ga at 2.80 to 3.14 Å and 4 Hf (2 at 2.85 and 2 at 2.88 Å)"}, "lowest_mixture_of_other_formulas": [{"formula": "HfGa3", "space_group": "I4/mmm", "share_of_atoms": 0.571, "formation_energy_eV_per_atom": -0.412, "structure_is_from": "the Materials Project"}, {"formula": "HfGa2", "space_group": "I4_1/amd", "share_of_atoms": 0.429, "formation_energy_eV_per_atom": -0.501, "structure_is_from": "the Materials Project"}], "energy_above_that_mixture_meV_per_atom": 113}, "notes_on_the_results": {"notes": ["The relaxed crystal is itself among the listed phases, one built by analogy with a form of Hf₂In₅.", "This is the lowest state found from seven collinear starts. The list's distances and energies, per Hf, are from rougher runs with fewer k-points, on the structure relaxed from parallel spins. With the full k-points, and relaxed only where that promised a gain, the lowest of them loses its moments."]}, "run_times": {"relaxation_and_ground_state": ["The learned potential PET-MAD, first guess at the structure, which DFT may not use (14 atoms): 13 s on 4 vCPUs (AMD EPYC).", "r²SCAN single point, 8 runs (14 atoms): from 17 s (144 k-points, light settings) to 5.6 min (126 k-points, spin-polarised, light settings) on 4 vCPUs (Intel Xeon), summing to 13 min.", "r²SCAN single point, 4 runs (spin-polarised): from 18 s (28 atoms, 72 k-points, light settings) to 33 s (14 atoms, 352 k-points) on 16 vCPUs (Intel Xeon), summing to 91 s.", "r²SCAN relaxation (14 atoms, 144 k-points, 7 steps): 25 s on 16 vCPUs (Intel Xeon).", "r²SCAN single point with band energies (14 atoms, 162 k-points, bands at 114 k-points): 8 s on 16 vCPUs (AMD EPYC).", "r²SCAN single point with density of states (14 atoms, 108 k-points, 864-point k-mesh for the density of states): 6 s on 16 vCPUs (AMD EPYC).", "r²SCAN+SOC single point with density of states (14 atoms, 108 k-points, 864-point k-mesh for the density of states): 63 s on 16 vCPUs (Intel Xeon).", "Together these used 1.7 vCPU-hours."]}}